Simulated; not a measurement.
{"title": "Dissociative adsorption, on bare α-quartz SiO₂(0001), closed by siloxane bridges: WF₆ dissociates at its bond to F", "sort": "dissociative adsorption", "process": "Steps of this sort occur in chemical vapour and atomic layer deposition. These molecules and this surface are one of many combinations that were calculated for comparison, and need not be a working process.", "equation": "WF₆ → WF₅* + F*", "notation": "A star marks what is bound to the surface.", "surface": "bare α-quartz SiO₂(0001), closed by siloxane bridges", "molecules": ["WF₆, tungsten hexafluoride"], "series": [{"series": "on several surfaces: WF₆ dissociates at its bond to F", "what_changes": "the surface", "here": "bare α-quartz SiO₂(0001), closed by siloxane bridges"}], "method": {"slab": "The slab was cut from the bulk crystal, with five planes of Si. Its lowest layers are held at the bulk's places, and their cut bonds are capped with OH. Its top was annealed with the learned potential PET-MAD-S 1.6, and r²SCAN+rVV10 then chose among several forms. The cell has r²SCAN+rVV10's own lattice constants. Its highest filled level lies at its back. For this record DFT relaxed all but the 56 held atoms of the slab's 126 (Si₃₅H₁₄O₇₇), in a periodic cell of 12.88 by 12.88 Å at 120° (1.44 nm²) that is 25 Å high. Any DFT that went into making the slab beforehand, as for its lattice constants, was done in our DFT code, another plane-wave PAW code.", "dft": "Plane-wave PAW DFT in VASP 6.6.1, with a cutoff of 500 eV, the Γ point alone, Gaussian smearing of 0.01 eV and a dipole correction. Each gas is one molecule in a box, at the same cutoff. The PAW datasets are VASP's F_GW_new, H_GW, O_GW_new, Si and W_sv_GW, whose projectors are applied in real space on slabs. Structures were converged on r²SCAN+rVV10's own forces, to 0.03 eV/Å unless a doubt says otherwise, by our optimiser, in which a learned potential only chooses the next point. Each energy is then a single point from a fresh start, with its total moment held at a whole number. Where a closed shell on a slab had orbitals that polarise easily, or a narrow gap, a start with opposed moments was tried too, and a triplet if that won, if the gap was narrow or, in r²SCAN+rVV10, if one atom had filled and empty levels close together. A molecule with a small gap was tried at other total moments. Other methods began from r²SCAN+rVV10's moments, and on a slab kept an open shell's total. The lowest state is given, and that search can miss a lower one. The values in HSE06-D3(BJ), rev-vdW-DF2 and RPBE are such single points on r²SCAN+rVV10's structures, and not those methods' own minima or saddles. RPBE has no dispersion term, so can put a state that dispersion binds, as it does a large adsorbed molecule, far too high. Short launches in RPBE start each run, seed its spins, and print the charges of r²SCAN+rVV10's orbitals, which they then hold still. Their energies and forces, of which VASP can warn, aren't used.", "search": "Paths were searched with the potential PET-MAD (PET-MAD-S 1.6, learned from r²SCAN without spin), with D3(BJ) added. From 4 choices of reacting atoms it relaxed 217 poses with the bonds half made, tried to climb from 29 of them to saddles, and drove the bonds from 20 other starts, and found 49 paths, repeats included. A second learned potential made 141 further searches for saddles and relaxed 200 poses of the adsorbed gas. 4 of the lowest paths were then tried in DFT. The record gives one that runs downhill from the gas if there is one, and otherwise the lowest, preferring those without side reactions. Each saddle has a negative curvature in DFT, and was followed down on both sides. A lower path, or another reaction altogether, may exist. Any barrier between the gas and the path's start wasn't searched for in DFT.", "clusters": "A value “on a cluster” is the slab's in HSE06-D3(BJ), plus the named method's less HSE06-D3(BJ)'s on H6F6O4Si2W, which is cut from each structure around the reacting atoms, with H on its 6 cut bonds. A gas is its own cluster. Those runs are PySCF's, all-electron and scalar-relativistic (X2C), with density fitting and no counterpoise correction. The functionals are in x2c-TZVPPall with added diffuse functions, and the VV10 and rVV10 terms are evaluated on densities that were converged without them. Whatever the cluster leaves out, such as most of a molecule's binding by dispersion, stays the hybrid's. As a test of the cut, the change from r²SCAN+rVV10 to HSE06-D3(BJ) in the barrier differs by 0.07 eV between cluster and slab, or 3% of that value. In six other cases, ωB97M-V's values on a cluster lay a mean 0.07 eV (6%) from its values on the whole slab in our DFT code, mostly binding more, and 0.19 eV (25%) for one adsorption.", "zero_point_terms": "They are harmonic, from the vibrations of 13 atoms at and around the reacting bonds, with all the others held. Each is for r²SCAN+rVV10's own states, and needn't suit a method whose value is between others. DFT's are from central differences of 0.03 Å, which soften the turning of an X–H, so that a free H₂'s or HF's reads up to about 200i cm⁻¹. "}, "known_errors": ["This sort of step missed our check against measurements. Against 2 measured activation energies of water's and methanol's sticking on Si(001), with zero-point terms added, r²SCAN+rVV10 was off by 0.45 eV on average (123% of their mean size), and too low in each. On the same structures the error was 0.27 eV (74%) in HSE06-D3(BJ), 0.33 eV (92%) in rev-vdW-DF2, 0.15 eV (40%) in RPBE. An apparent activation energy of sticking is only a rough measure of the saddle's energy from the gas. No precursor was checked. These checks, and any counts of repeated searches, are from calculations in our DFT code, another code. On our DFT code's structures for 81 cases, VASP's barriers and energies differed from that code's by a mean 0.016 eV in r²SCAN+rVV10 (1.4% of their mean size), by 0.009 eV or less in HSE06-D3(BJ) and RPBE (under 1%), and by 0.031 eV in rev-vdW-DF2 (3%). In the 38 quickest of 64 cases that were repeated whole, r²SCAN+rVV10's values differed by a median 0.013 eV (1%). But three of those searches ended with another path or site, and had values up to fourfold, or 1.5 eV, apart.", "In 97 random steps of this kind, searched with one potential, a second search with twice the tries found a path more than 0.1 eV lower, or one with no barrier, in 16, where barriers averaged 0.9 eV. Three slower ones hadn't ended, and neither search can find a mechanism that wasn't among its routes.", "In our DFT code, a finer k-mesh moved barriers and reaction energies by under 0.01 eV on average (under 1%), and by 0.17 eV at most.", "Energies are electronic ones, extrapolated to no smearing, with no zero-point, thermal or entropy terms and no spin–orbit coupling. They hold for this slab and coverage, and the slab's size wasn't varied for this case."], "doubts": ["This face is a dense and perfect network, which holds both Si atoms of an opened bridge close together. So a high energy here is probably mostly strain, and says little about an amorphous film's siloxane bridges."], "reacting_bonds": {"site_and_mechanism": "with the molecule's W brought to an O atom bonded to two Si, and its F to a Si atom bonded to four O, across the bond between those", "bonds_to_form": ["W127–O81", "F128–Si69"], "bonds_to_break": ["W127–F128", "O81–Si69"]}, "outcome": "One saddle was found on the path.", "values": [{"quantity": "barrier", "definition": "The energy of the saddle less that of the path's start.", "eV": {"r²SCAN+rVV10": 2.54, "HSE06-D3(BJ)": 2.73, "rev-vdW-DF2": 2.57, "RPBE": 3.33, "ωB97M-V on a cluster": 2.64}, "agreement": "The slab's 3 methods with dispersion span 0.19 eV, or 7% of r²SCAN+rVV10's value.", "zero_point_term_to_add_eV": {"r²SCAN+rVV10": -0.01}}, {"quantity": "saddle's energy from the gas", "definition": "The energy of the saddle less that of the reactants apart. It's negative where the saddle lies below the gas's level.", "eV": {"r²SCAN+rVV10": 2.26, "HSE06-D3(BJ)": 2.4, "rev-vdW-DF2": 2.36, "RPBE": 3.49, "ωB97M-V on a cluster": 2.31}, "agreement": "The slab's 3 methods with dispersion agree on the sign, and span 0.14 eV, or 6% of r²SCAN+rVV10's value. RPBE, without dispersion, has the same sign as r²SCAN+rVV10.", "zero_point_term_to_add_eV": {"r²SCAN+rVV10": 0.0}}, {"quantity": "reverse barrier", "definition": "The energy of the saddle less that of the path's end.", "eV": {"r²SCAN+rVV10": 0.08, "HSE06-D3(BJ)": 0.19, "rev-vdW-DF2": 0.06, "RPBE": 0.13, "ωB97M-V on a cluster": 0.12}, "agreement": "The slab's 3 methods with dispersion span 0.13 eV.", "zero_point_term_to_add_eV": {"r²SCAN+rVV10": -0.01}}, {"quantity": "largest rise", "definition": "Each method's own largest rise from one state to a later one, between the reactants and the products, among the states that it calculated. In r²SCAN+rVV10 it's from the path's start to the saddle.", "eV": {"r²SCAN+rVV10": 2.54, "HSE06-D3(BJ)": 2.73, "rev-vdW-DF2": 2.57, "RPBE": 3.49, "ωB97M-V on a cluster": 2.64}, "agreement": "The slab's 3 methods with dispersion span 0.19 eV, or 7% of r²SCAN+rVV10's value.", "zero_point_term_to_add_eV": {"r²SCAN+rVV10": -0.01}}, {"quantity": "adsorption energy", "definition": "The energy of the path's start less that of the reactants apart. It's negative where the gas binds, before it reacts. Places near the reacting sites were searched, and DFT also began from the lowest pose of a separate search over the whole face.", "eV": {"r²SCAN+rVV10": -0.27, "HSE06-D3(BJ)": -0.33, "rev-vdW-DF2": -0.21, "RPBE": 0.16, "ωB97M-V on a cluster": -0.33}, "agreement": "The slab's 3 methods with dispersion agree on the sign, and span 0.12 eV, or 44% of r²SCAN+rVV10's value. RPBE, without dispersion, has the opposite sign to r²SCAN+rVV10.", "zero_point_term_to_add_eV": {"r²SCAN+rVV10": 0.01}}, {"quantity": "reaction energy"}, {"quantity": "reaction energy to the lowest product found"}], "rate_constants": {"about": "log₁₀ of rates in s⁻¹ over one saddle at one site, by harmonic transition-state theory. Each takes its method's energies, and r²SCAN+rVV10's quantum vibrations of the atoms that the zero-point terms cover, with those under 50 cm⁻¹ raised to that. The spread is that of the methods with dispersion. It isn't the whole error, since tunnelling, other paths, anharmonic motion and the other atoms' entropy are left out. None is given where a barrier is too low for the theory, or from a molecule that the method binds by under 3kT. They haven't been checked against measurements, and aren't rates of growth or etching.", "tables": [{"of": "From the gas over the saddle. It's for a free site and an ideal gas at 1 Torr, and holds while adsorbed molecules mostly desorb again. None is given where they would mostly fill the site.", "rates": [{"celsius": 100, "log10_per_second": {"r²SCAN+rVV10": -30.4, "HSE06-D3(BJ)": -32.3, "rev-vdW-DF2": -31.7, "RPBE": -47.0, "ωB97M-V on a cluster": -31.0}, "spread_in_decades": 1.9}, {"celsius": 200, "log10_per_second": {"r²SCAN+rVV10": -23.8, "HSE06-D3(BJ)": -25.3, "rev-vdW-DF2": -24.8, "RPBE": -36.9, "ωB97M-V on a cluster": -24.3}, "spread_in_decades": 1.5}, {"celsius": 300, "log10_per_second": {"r²SCAN+rVV10": -19.5, "HSE06-D3(BJ)": -20.7, "rev-vdW-DF2": -20.3, "RPBE": -30.3, "ωB97M-V on a cluster": -19.9}, "spread_in_decades": 1.2}, {"celsius": 400, "log10_per_second": {"r²SCAN+rVV10": -16.4, "HSE06-D3(BJ)": -17.4, "rev-vdW-DF2": -17.1, "RPBE": -25.6, "ωB97M-V on a cluster": -16.7}, "spread_in_decades": 1.0}]}, {"of": "From the path's start over the saddle. The molecule can desorb instead, so this doesn't rank gases by how readily they react.", "rates": [{"celsius": 100, "log10_per_second": {"r²SCAN+rVV10": -22.7, "HSE06-D3(BJ)": -25.4, "rev-vdW-DF2": -23.1, "RPBE": null, "ωB97M-V on a cluster": -24.0}, "spread_in_decades": 2.7}, {"celsius": 200, "log10_per_second": {"r²SCAN+rVV10": -15.5, "HSE06-D3(BJ)": -17.6, "rev-vdW-DF2": -15.8, "RPBE": null, "ωB97M-V on a cluster": -16.6}, "spread_in_decades": 2.1}, {"celsius": 300, "log10_per_second": {"r²SCAN+rVV10": -10.8, "HSE06-D3(BJ)": -12.6, "rev-vdW-DF2": -11.1, "RPBE": null, "ωB97M-V on a cluster": -11.7}, "spread_in_decades": 1.8}, {"celsius": 400, "log10_per_second": {"r²SCAN+rVV10": -7.5, "HSE06-D3(BJ)": -9.0, "rev-vdW-DF2": -7.8, "RPBE": null, "ωB97M-V on a cluster": -8.3}, "spread_in_decades": 1.5}]}, {"of": "Backwards from the path's end over the saddle.", "rates": [{"celsius": 100, "log10_per_second": {"r²SCAN+rVV10": 11.3, "HSE06-D3(BJ)": 9.9, "rev-vdW-DF2": 11.6, "RPBE": 10.7, "ωB97M-V on a cluster": 10.7}, "spread_in_decades": 1.7}, {"celsius": 200, "log10_per_second": {"r²SCAN+rVV10": 11.5, "HSE06-D3(BJ)": 10.4, "rev-vdW-DF2": 11.7, "RPBE": 11.0, "ωB97M-V on a cluster": 11.0}}, {"celsius": 300, "log10_per_second": {"r²SCAN+rVV10": 11.6, "HSE06-D3(BJ)": 10.7, "rev-vdW-DF2": 11.8, "RPBE": 11.2, "ωB97M-V on a cluster": 11.2}, "spread_in_decades": 1.1}, {"celsius": 400, "log10_per_second": {"r²SCAN+rVV10": 11.7, "HSE06-D3(BJ)": 10.9, "rev-vdW-DF2": 11.9, "RPBE": 11.4, "ωB97M-V on a cluster": 11.4}, "spread_in_decades": 1.0}]}]}, "notes": ["HSE06-D3(BJ)'s exact exchange is on VASP's coarser grid (PRECFOCK = Fast). "], "states": {"about": "All of these are r²SCAN+rVV10's, unless a key names another method. An atom's number is its place in the cell, and a bonded neighbour is any atom within about 1.3 times the sum of the covalent radii, which at a saddle can be a mere contact. Energies count from the surface before the step, with any arriving gas far away. An imaginary wavenumber is from DFT's curvature along a direction that the optimiser's model gave, so its size is roughly a lower limit. A slab's gap and edges are those of the whole thin slab at its k-points, surface states and underside included, so they aren't the material's own. Where a molecule has no bound empty level, its LUMO is a state of its box. The dipole is the whole cell's, and is positive where its positive end is on top. Bader's charges are from VASP's smooth valence density, in basins that critic2 found, and in tests lay up to 0.23 e from those of our DFT code (about 6% of Si's, and 10% of H's). ", "in_order": [{"state": "the surface before the step", "is": "a minimum", "lengths_Å": {"O81–Si69": 1.61}, "bonded_neighbours_Å": {"Si69": "O76 1.60, O125 1.61, O81 1.61, O60 1.62", "O81": "Si69 1.61, Si88 1.61"}, "bader_charges_e": {"Si69": 3.24, "O81": -1.61}, "gap_eV": {"r²SCAN+rVV10": 6.52, "HSE06-D3(BJ)": 7.71}, "band_edges_from_the_vacuum_eV": {"r²SCAN+rVV10": {"highest_filled": -8.78, "lowest_empty": -2.26}, "HSE06-D3(BJ)": {"highest_filled": -9.71, "lowest_empty": -2.0}}, "dipole_e_Å": -0.36}, {"state": "the arriving gas", "is": "a molecule of WF₆", "lengths_Å": {"W127–F128": 1.84}, "bonded_neighbours_Å": {"W127": "F128 1.84, F129 1.84, F132 1.84, F131 1.84, F130 1.84, F133 1.84", "F128": "W127 1.84"}, "bader_charges_e": {"W127": 3.44, "F128": -0.57}, "homo_lumo_gap_eV": {"r²SCAN+rVV10": 5.91, "HSE06-D3(BJ)": 7.31}}, {"state": "the path's start", "is": "a minimum", "energy_eV": -0.27, "lengths_Å": {"W127–O81": 3.59, "F128–Si69": 3.24, "W127–F128": 1.84, "O81–Si69": 1.61}, "bonded_neighbours_Å": {"Si69": "O76 1.60, O125 1.61, O81 1.61, O60 1.62", "O81": "Si69 1.61, Si88 1.61", "W127": "F130 1.84, F129 1.84, F131 1.84, F133 1.84, F132 1.84, F128 1.84", "F128": "W127 1.84"}, "bader_charges_e": {"Si69": 3.24, "O81": -1.61, "W127": 3.44, "F128": -0.58, "sum over the atoms from the gas": -0.01}, "gap_eV": {"r²SCAN+rVV10": 3.48, "HSE06-D3(BJ)": 4.66}, "dipole_e_Å": -0.36}, {"state": "the saddle", "is": "a saddle", "energy_eV": 2.26, "lengths_Å": {"W127–O81": 1.95, "F128–Si69": 1.62, "W127–F128": 2.71, "O81–Si69": 2.33}, "angles_deg": {"F128–W127–O81": 57, "Si69–O81–W127": 117, "W127–F128–Si69": 113, "O81–Si69–F128": 69}, "bonded_neighbours_Å": {"Si69": "O125 1.61, O76 1.63, O60 1.64, F128 1.62", "O81": "Si88 1.66, W127 1.95", "W127": "F131 1.83, F133 1.83, F129 1.84, F130 1.85, F132 1.85, O81 1.95", "F128": "Si69 1.62"}, "bader_charges_e": {"Si69": 3.24, "O81": -1.38, "W127": 3.4, "F128": -0.84, "sum over the atoms from the gas": -0.3}, "gap_eV": {"r²SCAN+rVV10": 3.24, "HSE06-D3(BJ)": 4.42}, "dipole_e_Å": -0.54}, {"state": "the path's end", "is": "a minimum", "energy_eV": 2.19, "lengths_Å": {"W127–O81": 1.88, "F128–Si69": 1.58, "W127–F128": 2.96, "O81–Si69": 2.8}, "bonded_neighbours_Å": {"Si69": "F128 1.58, O125 1.61, O76 1.61, O60 1.62", "O81": "Si88 1.64, W127 1.88", "W127": "F131 1.84, F133 1.84, F129 1.85, F132 1.85, F130 1.86, O81 1.88", "F128": "Si69 1.58"}, "bader_charges_e": {"Si69": 3.25, "O81": -1.31, "W127": 3.39, "F128": -0.84, "sum over the atoms from the gas": -0.36}, "gap_eV": {"r²SCAN+rVV10": 3.95, "HSE06-D3(BJ)": 5.12}, "dipole_e_Å": -0.69}]}, "structures": {"about": "Positions in Å of the reacting groups and the atoms that hold them, with the vacuum along +z. The slab is periodic in its plane, so two bonded atoms may be printed a cell apart. The minima and saddles are r²SCAN+rVV10's.", "the path's start": "O60 6.79 5.02 11.68; Si69 6.92 5.10 13.29; O76 7.95 6.26 13.69; O81 5.46 5.39 13.92; Si88 4.19 4.62 13.29; O125 7.44 3.69 13.85; W127 5.29 5.80 17.48; F128 6.83 5.59 16.49; F129 3.76 6.02 18.48; F130 4.67 7.06 16.29; F131 6.10 7.13 18.46; F132 4.47 4.47 16.52; F133 5.89 4.55 18.68", "the saddle": "O60 6.44 5.12 12.05; Si69 7.14 5.24 13.53; O76 8.33 6.27 13.10; O81 4.95 5.25 14.31; Si88 3.95 4.49 13.21; O125 7.46 3.70 13.89; W127 4.69 5.40 16.23; F128 7.05 5.90 15.01; F129 4.27 5.41 18.03; F130 3.08 6.29 15.98; F131 5.44 7.05 16.46; F132 3.65 3.87 16.12; F133 6.11 4.34 16.69", "the path's end": "O60 6.46 5.13 12.05; Si69 7.25 5.23 13.45; O76 8.43 6.28 13.09; O81 4.64 5.26 14.46; Si88 3.86 4.50 13.23; O125 7.51 3.70 13.88; W127 4.35 5.36 16.32; F128 6.84 5.91 14.82; F129 3.94 5.38 18.12; F130 2.74 6.25 16.05; F131 5.18 6.99 16.49; F132 3.40 3.77 16.21; F133 5.87 4.42 16.74"}, "run_times": ["search for the step's paths with the learned potential PET-MAD and D3(BJ) (133 atoms): 3,066 s on 16 vCPUs (AMD EPYC).", "first guesses at the step's saddles with the learned potential PET-MAD and D3(BJ) (133 atoms): 428 s on 16 vCPUs (AMD EPYC).", "searches for saddles and their ends with a learned potential, and not DFT, 3 runs (133 atoms): 20 to 133 s each on one shared H100.", "relaxations with a learned potential, and not DFT, 2 runs (133 atoms): 27 to 80 s each on one shared H100.", "checks of the proposed structures with the learned potential PET-MAD and D3(BJ), 2 runs (133 atoms): 22 to 102 s each on 8 vCPUs (AMD EPYC).", "search for the lowest product with the learned potential PET-MAD and D3(BJ) (133 atoms): 641 s on 16 vCPUs (Intel Xeon).", "single points of a molecule or a capped cluster in HSE06-D3(BJ), ωB97M-V, r²SCAN+rVV10, in a triple-zeta basis, in PySCF, 2 runs (7 to 12 atoms): 69 to 89 s each on 8 vCPUs (AMD EPYC, Intel Xeon).", "single points of a molecule or a capped cluster in HSE06-D3(BJ), ωB97M-V, r²SCAN+rVV10, in a triple-zeta basis, in PySCF, 3 runs (19 atoms): 234 to 282 s each on 16 vCPUs (AMD EPYC)."]}